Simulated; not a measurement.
{"formula": "GdCu3Mn4O12", "space_group": "Im-3", "property": "magnetic ground state among collinear orders", "method": {"name": "r²SCAN+U (U = 3 eV on Cu and 1.7 eV on Mn)", "program": "dft", "known_error": "On oxides and halides with a U in our tests, it told rightly whether a magnet has a net moment or is an antiferromagnet in 158 of 184, missed measured ordered moments by 0.3 μB on average, and gave an order to 10 of 11 that really have none. Its competing phases and elements may have used any of our builds. Put on one zero, their energies agreed within 0.13 meV per atom in nine of ten, but about one magnetic run in fifty ended in another state."}, "notes": ["The moments are spins alone, and a site's is that within a sphere whose radius is about 0.4 of its atom's shortest bond.", "The polarisation is averaged over about 0.1 eV."], "caution": "Some of these results are doubtful; see the notes after them.", "structure": {"cell": {"a": 7.273}, "sites": [["Gd", "2a", 0, 0, 0], ["Cu", "6b", 0, 0.5, 0.5], ["Mn", "8c", 0.25, 0.25, 0.25], ["O", "24g", 0, 0.1793, 0.2986]], "relaxed_in": "r²SCAN+U (U = 3 eV on Cu and 1.7 eV on Mn)", "starting_structure": "a calculated one from the Materials Project"}, "values": {"magnetic_order": "ferrimagnetic", "kind_of_order_is_decided_in_this_method": false, "net_moment_μB_per_formula_unit": 3.0, "magnetisation_T": 0.18, "site_moments_μB": {"Gd": -6.92, "Cu": -0.67, "Mn": 2.88, "O": -0.09}, "spin_polarisation_at_fermi_level_percent": 100, "whole_band_gap_of_the_insulating_spin_eV": 2.48, "list_of_orders": [{"order": "the ground state's order (spins opposed in all of the Cu–Mn pairs at 3.16 Å, none of the Mn–Mn pairs at 3.65 Å and all of the Gd–Mn pairs at 3.16 Å)", "energy_meV_per_magnetic_atom": -44}, {"order": "Cu opposed to Gd and Mn (spins opposed in all of the Cu–Mn pairs at 3.16 Å, none of the Mn–Mn pairs at 3.65 Å and none of the Gd–Mn pairs at 3.16 Å)", "energy_meV_per_magnetic_atom": -41}, {"order": "spins opposed in 2/3 of the Cu–Mn pairs at 3.16 Å, none of the Mn–Mn pairs at 3.65 Å and all of the Gd–Mn pairs at 3.16 Å", "energy_meV_per_magnetic_atom": -30}, {"order": "Cu and Mn opposed to Gd (spins opposed in none of the Cu–Mn pairs at 3.16 Å, none of the Mn–Mn pairs at 3.65 Å and all of the Gd–Mn pairs at 3.16 Å)", "energy_meV_per_magnetic_atom": -2.8}, {"order": "parallel spins", "energy_meV_per_magnetic_atom": 0}, {"order": "spins opposed in half of the Cu–Mn pairs at 3.16 Å, all of the Mn–Mn pairs at 3.65 Å and half of the Gd–Mn pairs at 3.16 Å", "energy_meV_per_magnetic_atom": 47}]}, "ground_state": {"method": "r²SCAN+U", "program": "dft", "energy_above_hull_meV_per_atom": 0}, "notes_on_the_results": {"notes": ["By their coarse meshes of k-points, the list's energies can be several meV off.", "The magnetic order is undecided, since the lowest states are too close to rank with confidence. One of them has a net moment of 17.0 μB per formula unit, and the values are for another. Cu and Mn spins are opposed in all of the Cu–Mn pairs at 3.15 Å and in none of the Cu–Cu pairs at 3.64 Å. The pairs of Cu and Mn spins that O bridges at over 140° are Mn–O–Mn at 3.64 Å (142°), all parallel.", "This is the lowest state found from 25 collinear starts. The list's distances and energies, per Gd or Cu or Mn atom, are from rougher runs with fewer k-points, on the structure relaxed from parallel spins. With the two compared states relaxed and with the full k-points, this state lies 45 meV per Gd or Cu or Mn atom below parallel spins. The list leaves out further states, from −27 up.", "The Mn ions lie on a symmetry axis and, by a rough count from the net moment, may have their d level partly filled, and no run started from a Jahn–Teller distortion that alternates from ion to ion. So r²SCAN+U could have missed a gap that needs such a distortion, or an order of the orbitals or charges.", "The electrons with a U may settle in several states, and this is the lowest that a search found in this cell.", "The ground state's Fermi level lies about 0.6 eV above a gap of about 0.4 eV, with 1 electron between them for every 20 atoms. It is a half-metal, with its gap in the minority spin.", "The crystal comes out as a metal with its U, which suits insulators: a U favours moments, and an order of charges or orbitals that would open a gap can be missed."]}}